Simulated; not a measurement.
{"formula": "La2Ni4ZnGe3", "space_group": "P-4m2", "property": "plasma frequency and Fermi velocity", "method": {"name": "r²SCAN", "program": "The DFT code and BoltzTraP2 26.3.1", "known_error": "In our tests on 28 metals, its plasma frequencies missed the measured ones by 13% in the median and were mostly too high, most of all in the magnets Fe and FeSn, at 1.7 and 2.6 times the measured."}, "notes": ["BoltzTraP2 interpolated the bands from 312 irreducible k-points. The sums over the Fermi surface are at 300 K, without spin–orbit coupling. The plasma frequency is Drude's, unscreened. All electrons are taken to have one mean free path λ, which isn't calculated. Correlations that make electrons heavier are left out."], "values": {"plasma_frequency_eV": 3.78, "rms_fermi_velocity_1e5_m_per_s": 4.14, "resistivity_times_mean_free_path_1e-16_ohm_m2": 14.9, "lowest_plasma_frequency_eV": 2.97, "highest_plasma_frequency_eV": 4.13, "resistivity_times_mean_free_path_along_best_axis_1e-16_ohm_m2": 12.4, "resistivity_times_mean_free_path_along_worst_axis_1e-16_ohm_m2": 25.5}, "structure": {"cell": {"a": 4.198, "c": 9.665}, "sites": [["La", "2g", 0, 0.5, 0.2477], ["Ni", "1a", 0, 0, 0], ["Ni", "1b", 0.5, 0.5, 0], ["Ni", "2g", 0, 0.5, 0.6258], ["Zn", "1c", 0.5, 0.5, 0.5], ["Ge", "1d", 0, 0, 0.5], ["Ge", "2g", 0, 0.5, 0.876]], "relaxed_in": "r²SCAN", "starting_structure": "a calculated one from the Alexandria database"}, "ground_state": {"method": "r²SCAN", "program": "dft", "energy_above_hull_meV_per_atom": 0, "magnetic_order": "none"}, "notes_on_the_results": {"notes": ["The plasma frequency is 4.13 eV in the ab plane and 2.97 along c, with a root mean square of 3.78. On their own k-mesh, these sums have 0.54 states per eV and atom at the Fermi level.", "The resistivity times λ is 12.4 × 10⁻¹⁶ Ω m² in the ab plane and 25.5 along c, with a harmonic mean of 14.9."]}, "run_times": {"this_property": ["r²SCAN single point with band energies (10 atoms, 256 k-points, bands at 56 k-points): 26 s on 4 vCPUs (AMD EPYC).", "r²SCAN single point with band energies, 4 runs (10 atoms, 256 k-points): from 15 s (bands at 126 k-points) to 30 s (bands at 320 k-points) on 16 vCPUs (AMD EPYC), summing to 95 s.", "BoltzTraP2, band interpolation and Boltzmann transport, 3 runs (10 atoms, 8 bands): from 4 s (56 irreducible k-points) to 5 s (312 irreducible k-points) on 4 vCPUs (AMD EPYC), summing to 13 s.", "Together these used 28 vCPU-minutes."]}}